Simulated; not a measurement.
{"formula": "Mg2Ir2Zn3", "space_group": "C2/m", "property": "orbital make-up of the electronic states", "method": {"name": "r²SCAN, with Löwdin's projections of the states", "program": "our DFT code", "known_error": "In our tests on 61 crystals, our DFT code and VASP agreed within 0.05 eV on a centre and 1 point on a share nine times in ten, but another choice of orbitals often changes a share by 10 to 60% of itself, and typically moves a centre by 0.1 eV, or by 0.3 for an early metal's d and 0.7 for a metal's p."}, "notes": ["Our DFT code projects the states on free atoms' orbitals, made orthogonal by Löwdin's method, and our own script averages over energy, so counts and shares are approximate.", "A shell's centre is the mean energy of the middle 80% of its filled states, over all its element's atoms, and its marks are the means around their 10% and 90% points. Its count includes its share of the bonds, so a formally empty shell has one too.", "In our tests against measurement (in arXiv:1505.05245 and arXiv:2007.11150), r²SCAN put the d states of Zn and Cd 1.6 to 3.2 eV too high.", "Energies are from the Fermi level, and states are counted down to −12 eV, or −17 for Zn 3d. A shell may have gaps between its marks, so its centre is a mean and needn't be a level. Weight in a distant band can pull a mark far out, and the centre too.", "Densities of states are of both spins, and are converged to about 5%, except beside narrow peaks and in dips. Those at the Fermi level are averaged over about 0.1 eV, so beside a steep edge they take in its tail.", "These states are calculated without spin–orbit coupling, which would split Ir 5d."], "caution": "Some of these results are doubtful; see the notes after them.", "structure": {"cell": {"a": 9.598, "b": 3.165, "c": 6.798, "beta": 96.54}, "sites": [["Mg", "4i", 0.1279, 0, 0.4258], ["Ir", "4i", 0.4119, 0, 0.2591], ["Zn", "2a", 0, 0, 0], ["Zn", "4i", 0.2928, 0, 0.8691]], "relaxed_in": "r²SCAN", "starting_structure": "a calculated one from the Alexandria database"}, "values": {"filled_shells": {"Ir 5d": {"electrons_per_atom": 8.6, "centre_eV": -2.52, "lower_mark_eV": -4.7, "upper_mark_eV": -1.2}, "Zn 3d": {"electrons_per_atom": 10.0, "centre_eV": -7.49, "lower_mark_eV": -8.0, "upper_mark_eV": -6.8}}, "states_at_the_fermi_level_per_eV_per_atom": 0.23, "mean_states_per_eV_per_atom_in_ranges_from_the_fermi_level": {"−1.5 to 0 eV": 0.46, "−0.3 to 0 eV": 0.26, "0 to 0.3 eV": 0.22, "0 to 1.5 eV": 0.27}, "shares_at_the_fermi_level_percent": {"Ir 5d": 30, "Zn 3d": 1, "the rest": 69}, "states_at_the_fermi_level_per_eV_per_atom_of_its_element": {"Ir 5d": 0.25, "Zn 3d": 0.008}}, "ground_state": {"method": "r²SCAN", "program": "our DFT code", "energy_above_hull_meV_per_atom": 53, "magnetic_order": "none"}, "notes_on_the_results": {"notes": ["Within 1.5 eV of the Fermi level the density of states, per eV and atom and averaged over about 0.1 eV, is highest (0.82) at the lower end of that range. Within 1.5 eV of the Fermi level it is lowest (0.19) at +0.40 eV.", "The rest of the states lies in shells that aren't named, such as most elements' outer s, or in no orbital, as between the atoms. At the Fermi level it is so large that the named shells are a poor description. Most metals' empty p shells aren't projected on, so their neighbours' counts and shares take in part of that weight."]}, "run_times": {"this_property": ["Our DFT code, r²SCAN single point with density of states (7 atoms, 864 k-points, 4,840-point k-mesh for the density of states): 26 s on 16 vCPUs (AMD EPYC)."]}}